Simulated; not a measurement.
{"formula": "Cd6GeO8", "space_group": "Fm-3m", "property": "relaxed structure and formation energy", "method": {"name": "r²SCAN", "program": "dft", "known_error": "On oxides and halides in our tests, it missed measured formation enthalpies by 0.07 eV per atom and volumes by 1% on average. Its competing phases and elements may have used any of our builds. Put on one zero, their energies agreed within 0.13 meV per atom in nine of ten, but about one magnetic run in fifty ended in another state."}, "notes": ["A learned potential took the relaxation's first steps, and DFT finished it. No distortion of lower symmetry was looked for, except any that an order of spins or orbitals brings, so the crystal may be unstable against one.", "The hull is built from a list of measured and predicted phases of these elements, in the same method. Most of those were relaxed by a learned potential and then loosely by DFT, which in a few left the potential's cell as it was.", "A label such as O1 counts that element's sites, in the structure's order.", "The formation energy is relative to hcp Cd, diamond Ge and O₂ molecules.", "Our list of phases has no other structure of this formula, so none was compared.", "The gap of an oxide of Zn, Cd, In or tetravalent Sn in r²SCAN is often half the real one."], "caution": "Some of these results are doubtful; see the notes after them.", "values": {"formation_energy_eV_per_atom": -1.38, "energy_above_hull_meV_per_atom": 22, "cohesive_energy_eV_per_atom": 3.58, "band_gap_eV": 0.53, "gap_is_direct": true, "least_direct_gap_eV": 0.53, "density_g_per_cm3": 7.31, "volume_Å3_per_atom": 13.24, "magnetic_order": "none", "dimensions_of_bonding": 3, "is_polar": false, "nearest_neighbours_Å": {"Ge–O": 1.94, "Cd–O": 2.32}, "neighbours": {"Cd": "6 O (2 at 2.32 and 4 at 2.35 Å) [CdO₆ octahedron, angles 71 to 109°]", "Ge": "6 O at 1.94 Å [GeO₆ octahedron]", "O1": "6 Cd at 2.32 Å", "O2": "1 Ge at 1.94 Å and 4 Cd at 2.35 Å"}, "shortest_distances_of_other_pairs_Å": {"Cd–Cd": 3.27, "Cd–Ge": 3.27}, "lowest_mixture_of_other_formulas": [{"formula": "CdO", "space_group": "Fm-3m", "share_of_atoms": 0.533, "formation_energy_eV_per_atom": -1.257, "structure_is_from": "the Materials Project"}, {"formula": "Cd2GeO4", "space_group": "Pnma", "share_of_atoms": 0.467, "formation_energy_eV_per_atom": -1.568, "structure_is_from": "the Materials Project"}], "energy_above_that_mixture_meV_per_atom": 22}, "structure": {"cell": {"a": 9.263}, "sites": [["Cd", "24d", 0, 0.25, 0.25], ["Ge", "4a", 0, 0, 0], ["O", "8c", 0.25, 0.25, 0.25], ["O", "24e", 0.2092, 0, 0]], "relaxed_in": "r²SCAN", "before_relaxation": {"source": "a calculated one from the Alexandria database", "space_group": "Fm-3m", "cell": {"a": 9.414}, "sites": [["Cd", "24d", 0, 0.25, 0.25], ["Ge", "4a", 0, 0, 0], ["O", "8c", 0.25, 0.25, 0.25], ["O", "24e", 0.2091, 0, 0]]}}, "notes_on_the_results": {"notes": ["With a gap as narrow as this crystal's, r²SCAN can put the wrong valley lowest, as it does in Ge.", "Through its 6 O, Cd shares edges with 8 Cd and 2 Ge, and corners with 6 Cd (Cd–O–Cd 161 to 180°). Through its 6 O, Ge shares edges with 12 Cd.", "The relaxed crystal is itself among the listed phases, one from Alexandria.", "No moments survive from a start with parallel spins.", "The band gap is direct, at Γ."]}, "run_times": {"relaxation_and_ground_state": ["The learned potential PET-MAD, first guess at the structure, which DFT may not use (15 atoms): 10 s on 4 vCPUs (AMD EPYC).", "r²SCAN single point, 2 runs (15 atoms): 5 s (6×6×6 k-mesh) and 9 s (4×4×4 k-mesh, spin-polarised) on 4 vCPUs.", "r²SCAN relaxation (15 atoms, 5×5×5 k-mesh, 5 steps): 7 s on 4 vCPUs (AMD EPYC 9R45).", "r²SCAN single point with band energies, 2 runs (15 atoms, 5×5×5 k-mesh): 6 s (bands at 2 k-points) and 8 s (bands at 29 k-points) on 4 vCPUs.", "Together these used 3.0 vCPU-minutes."]}}